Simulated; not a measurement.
{"film": "amorphous Zn₂SiO₄", "guest": "Mo", "charge": "+3", "method": "Plane-wave PAW DFT in our DFT code, at Γ, in fixed periodic cells with one added atom of the guest. Many starts were proposed by a learned potential, and r²SCAN found every structure here, with a cutoff of 330 eV, coarse grids and a held total spin. Energies are single points at those structures, with a free spin and the program's search for lower electronic states, in r²SCAN, r²SCAN+rVV10 and PBEsol at 570 eV, and in HSE06 and DD-PBE0 at 510 eV. (The cutoffs are smooth, and the program's warnings quote their upper ends, 10% higher.) Another method may prefer another site, spin or path than r²SCAN's. DD-PBE0 is PBE0 with 1/ε∞ of exact exchange, here 0.32. A full shell with a wide gap was tested for a magnetic state only in r²SCAN. There is no spin–orbit coupling, and no thermal or zero-point term. A cell's highest filled and lowest empty Kohn–Sham levels are given where they lie at the guest, shifted for its images, which can put them outside the gap.", "cells": "The film is modelled by 5 periodic cells, with no surface, which were chosen from 8 for a low energy and a wide gap. They were quenched from the melt, with springs to keep hot anions from pairing: 5 by the learned potential NEP89, under 1 GPa, at a median of about 8 K/ps. The learned potential PET-MAD-S 1.6 then annealed each briefly and kept whichever of 320 or more local disturbances lowered it, and r²SCAN+rVV10 relaxed it to zero stress. This record uses 2 of them.", "check_against_measurements": "This film and charge haven't been checked. In the method's main check, which it missed, singly charged ions' barriers in SiO₂ and As₂Se₃ were about a quarter too low. Six looser comparisons were from 56% too low to 31% too high, and four disputed or doubtful measurements were missed by factors of 2 to 9.", "known_errors": "Cells' barriers scatter by a median 21% of their mean. A missed chain leaves a barrier too high, and a missed site too low. Searched twice as hard from another seed, 11 barriers under 2.8 eV moved by a mean of 7% (37% at worst). Higher ones are usually too high: 11 moved by a mean of 12% (39% at worst), mostly downwards. The RPA, at r²SCAN's structures, differed from 113 full shells' barriers by a mean of 4%, and VASP's r²SCAN from 14 barriers by 1%. In cells four times as large, 9 barriers at charge +1 moved by a mean of 1.4%, and 3 other saddles weren't found again. Real films have rarer and deeper traps, and other defects, than a few small cells do.", "film_alone": {"atoms_in_a_cell": {"O": 64, "Si": 16, "Zn": 32}, "density_g_per_cm3": 4.56, "r²SCAN_permittivity_at_Γ_as_a_median_of_three_cells": {"static": 9.92, "optical": 3.15}, "gap_at_Γ_eV": {"r²SCAN": 2.85, "r²SCAN+rVV10": 2.79, "PBEsol": 2.27, "HSE06": 4.15, "DD-PBE0": 5.62}}, "definitions": "A cell's barrier is the highest top on the lowest chain of hops found that takes the guest from its lowest site to a site at least 10 Å away, and counts from the lowest site. The search, in r²SCAN, pulled the guest from the low sites in many directions, ran elastic bands between some of them, converged the saddles that mattered, and relaxed to both sides of each. The other methods were run only at the first site and r²SCAN's one or two highest tops, so they can miss their own highest. It's that atom's own barrier, with no field and no other defect. The charge is the whole cell's, and the barrier has no correction for its images. The film's strain energy is that of its atoms as they stand, with the guest taken away, over the untouched film. Its lasting change compares the last site with the first, each emptied and relaxed. Two of the film's atoms count as bonded up to 0.33 Å over their covalent radii's sum, unless both are Si, Ge, B or P and they share two or more N, O or C neighbours. A bond is listed as broken or made only if their distance also changes by over 0.5 Å, and a metal's contacts with metals, Si or Ge aren't listed.", "this_charge's_mean_energy_over_the_stablest_at_mid-gap_eV": {"r²SCAN": 0.0, "HSE06": 0.0}, "mean_barrier_eV": {"r²SCAN": 3.42, "r²SCAN+rVV10": 3.43, "PBEsol": 3.15, "HSE06": 3.49, "DD-PBE0": 3.52}, "methods_spread_percent_of_r²SCAN's": 11, "methods_agree_on_the_cells'_order": true, "rates": {"about": "log₁₀ of the rate a second of such a move, from each method's mean barrier, with an assumed prefactor of 10¹³ a second, no field, and the film and the charge unchanged. An error of 0.2 eV is 1.5 powers of ten at 400 °C.", "100 °C": {"r²SCAN": -33.2, "r²SCAN+rVV10": -33.3, "PBEsol": -29.5, "HSE06": -34.1, "DD-PBE0": -34.5, "r²SCAN's_slowest_and_fastest_cells": [-36.7, -29.8]}, "400 °C": {"r²SCAN": -12.6, "r²SCAN+rVV10": -12.7, "PBEsol": -10.6, "HSE06": -13.1, "DD-PBE0": -13.4, "r²SCAN's_slowest_and_fastest_cells": [-14.5, -10.7]}}, "by_cell": {"cell 1": {"search": "7 paths that a learned potential proposed, 717 pulls and 25 bands met 451 sites and 77 converged saddles, in 35,448 force calls, of which the last 7,779 gained little or nothing.", "barrier_eV": {"r²SCAN": 3.17, "r²SCAN+rVV10": 3.17, "PBEsol": 2.93, "HSE06": 3.28, "DD-PBE0": 3.31}, "r²SCAN": {"lowest_site": {"film's_bonds_changed": {"broken": {"Zn–O": 22}, "made": {"Zn–O": 18}}, "neighbours_Å": "O 2.07, O 2.08, O 2.09, O 2.11, O 2.14, O 2.30", "guest's_Bader_charge_e": 1.97, "cell's_moment_μB": 3.0, "guest's_Hirshfeld_moment_μB": 2.46, "highest_filled_level": {"over_the_film's_valence_edge_eV": 0.61, "share_on_the_guest": 0.69}, "film's_strain_energy_eV": 5.49, "atoms_within_3.6_Å_of_the_guest_xyz": "O -0.37 -2.00 0.38; O 0.11 2.06 -0.28; O -1.55 -0.37 -1.35; O 1.09 -0.64 -1.69; O -0.98 0.63 1.80; O 1.56 0.57 1.59; Si 0.36 1.12 2.59; Zn -1.41 -2.40 -1.34; Si -1.91 0.77 -2.42; Zn 1.16 0.87 -2.92; Si 2.38 -1.64 -1.61; Si -0.86 -2.68 1.78; O 3.18 -1.12 -0.30; Zn -1.70 2.94 0.01; Si 1.04 3.05 -1.13; Zn 3.08 -0.79 1.55; O -2.47 2.05 -1.53"}, "highest_top": {"distance_from_the_lowest_site_Å": 2.4, "film's_bonds_changed_since_then": {"broken": {"Zn–O": 9}, "made": {"Zn–O": 11}}, "neighbours_Å": "O 1.99, O 2.08, O 2.09, O 2.14, O 2.48", "guest's_Bader_charge_e": 1.86, "cell's_moment_μB": 3.0, "guest's_Hirshfeld_moment_μB": 2.45, "highest_filled_level": {"over_the_film's_valence_edge_eV": 0.44, "share_on_the_guest": 0.67}, "film's_strain_energy_eV": 4.89, "atoms_within_3.6_Å_of_the_guest_xyz": "O -0.23 0.04 1.98; O -1.14 -1.23 -1.24; O 0.62 -1.99 0.20; O -0.18 1.47 -1.55; O -2.20 1.16 0.00; Si 0.03 -2.46 -1.24; O 2.73 -0.25 0.62; Si -1.42 2.29 -0.85; Zn -2.76 -0.90 0.26; Zn -1.34 0.08 -2.72; O 1.50 2.43 1.05; Zn 1.97 -1.84 1.47; Zn 1.20 1.28 2.59; Si -1.63 0.33 2.85; O 0.98 -2.03 -2.49; O -0.78 3.45 0.13; O 2.68 0.72 -2.21; O -2.89 -0.32 2.10"}, "hops": [{"top_eV": 3.13, "neighbours_at_the_top_Å": "O 2.03, O 2.09, O 2.13, O 2.14, O 2.21, O 2.52, Zn 2.70, O 2.74", "next_site_eV": 2.68, "neighbours_there_Å": "O 2.06, O 2.07, O 2.07, O 2.07, O 2.19", "guest_moves_Å": 1.3, "film's_largest_move_Å": 3.2, "lesser_sites_passed": 1}, {"top_eV": 2.97, "neighbours_at_the_top_Å": "O 2.06, O 2.07, O 2.08, O 2.08, O 2.38, O 2.75, Zn 2.78, O 2.79", "next_site_eV": 2.35, "neighbours_there_Å": "O 2.07, O 2.09, O 2.10, O 2.15, O 2.28, O 2.30, Zn 2.77", "guest_moves_Å": 0.9, "film's_largest_move_Å": 0.8}, {"top_eV": 3.17, "neighbours_at_the_top_Å": "O 1.99, O 2.08, O 2.09, O 2.14, O 2.48", "next_site_eV": 1.17, "neighbours_there_Å": "O 2.05, O 2.10, O 2.11, O 2.15, O 2.19, O 2.29", "guest_moves_Å": 2.5, "film's_largest_move_Å": 1.5}, {"top_eV": 1.85, "neighbours_at_the_top_Å": "O 2.00, O 2.03, O 2.09, O 2.15, O 2.42", "next_site_eV": 0.83, "neighbours_there_Å": "O 1.97, O 2.09, O 2.12, O 2.12, O 2.13", "guest_moves_Å": 2.3, "film's_largest_move_Å": 1.3, "lesser_sites_passed": 3}, {"top_eV": 1.71, "neighbours_at_the_top_Å": "O 2.09, O 2.11, O 2.11, O 2.16, O 2.17", "next_site_eV": 0.64, "neighbours_there_Å": "O 2.10, O 2.12, O 2.15, O 2.15, O 2.21, O 2.27", "guest_moves_Å": 0.6, "film's_largest_move_Å": 1.6, "lesser_sites_passed": 1}, {"top_eV": 3.15, "neighbours_at_the_top_Å": "O 1.98, O 1.99, O 2.01, O 2.31, O 2.32, O 2.65", "next_site_eV": 1.67, "neighbours_there_Å": "O 1.97, O 2.07, O 2.22, O 2.23, O 2.26, O 2.28", "guest_moves_Å": 5.0, "film's_largest_move_Å": 3.6, "lesser_sites_passed": 13}], "film's_bonds_changed_at_the_end": {"broken": {"Zn–O": 14}, "made": {"Zn–O": 12, "Si–O": 1}}, "lasting_change_in_the_film_eV": 0.26}}, "cell 2": {"search": "12 paths that a learned potential proposed, 825 pulls and 27 bands met 539 sites and 100 converged saddles, in 43,468 force calls, of which the last 10,017 gained little or nothing. It had gone on from a lower site that was found after it first ended.", "barrier_eV": {"r²SCAN": 3.68, "r²SCAN+rVV10": 3.69, "PBEsol": 3.36, "HSE06": 3.7, "DD-PBE0": 3.72}, "r²SCAN": {"lowest_site": {"film's_bonds_changed": {"broken": {"Zn–O": 44}, "made": {"Zn–O": 37}}, "neighbours_Å": "O 2.12, O 2.14, O 2.14, O 2.16, O 2.18, O 2.23", "guest's_Bader_charge_e": 1.98, "cell's_moment_μB": 3.0, "guest's_Hirshfeld_moment_μB": 2.49, "highest_filled_level": {"over_the_film's_valence_edge_eV": 1.02, "share_on_the_guest": 0.69}, "film's_strain_energy_eV": 5.83, "atoms_within_3.6_Å_of_the_guest_xyz": "O -0.65 0.93 1.79; O -0.77 -1.81 0.83; O -1.93 0.47 -0.80; O 1.92 -0.32 0.93; O 0.01 2.03 -0.78; O 0.90 -0.77 -1.89; Si -1.37 1.75 -1.68; Zn 0.05 2.76 1.15; Si 2.80 -1.68 0.76; Si -2.28 -2.40 0.57; Zn 0.27 -2.39 2.40; Zn -3.41 0.56 0.45; Zn -0.37 -0.62 -3.42; Si -0.86 0.63 3.36; Si 1.93 -2.04 -2.14; O -1.11 1.16 -3.18"}, "highest_top": {"distance_from_the_lowest_site_Å": 2.7, "film's_bonds_changed_since_then": {"broken": {"Zn–O": 15}, "made": {"Zn–O": 13}}, "neighbours_Å": "O 2.04, O 2.06, O 2.08, O 2.12, O 2.31", "guest's_Bader_charge_e": 1.86, "cell's_moment_μB": 3.0, "guest's_Hirshfeld_moment_μB": 2.45, "highest_filled_level": {"over_the_film's_valence_edge_eV": 0.3, "share_on_the_guest": 0.64}, "film's_strain_energy_eV": 7.01, "atoms_within_3.6_Å_of_the_guest_xyz": "O 0.99 -1.02 -1.47; O 0.62 -1.10 1.62; O -0.34 1.42 1.48; O -1.25 -1.53 -0.77; O -0.95 0.56 -2.03; Si -0.52 -1.00 -2.18; O 0.74 2.70 -0.94; Zn 1.30 0.86 2.51; Zn -2.89 -0.91 0.15; Zn 1.49 -2.67 -0.49; Si -1.94 1.60 1.83; O -2.66 0.12 1.74; Zn -0.06 2.12 -2.58; Zn 0.30 3.34 0.74; Si 0.34 -1.70 3.09"}, "hops": [{"top_eV": 2.3, "neighbours_at_the_top_Å": "O 1.91, O 2.00, O 2.15, O 2.63, O 2.69", "next_site_eV": 0.61, "neighbours_there_Å": "O 2.13, O 2.15, O 2.15, O 2.16, O 2.17, O 2.17", "guest_moves_Å": 0.1, "film's_largest_move_Å": 1.5, "lesser_sites_passed": 5}, {"top_eV": 2.73, "neighbours_at_the_top_Å": "O 2.04, O 2.04, O 2.13, O 2.33, O 2.45, O 2.56", "next_site_eV": 1.06, "neighbours_there_Å": "O 2.08, O 2.13, O 2.13, O 2.14, O 2.15, O 2.33", "guest_moves_Å": 4.5, "film's_largest_move_Å": 2.9, "lesser_sites_passed": 4}, {"top_eV": 3.68, "neighbours_at_the_top_Å": "O 2.04, O 2.06, O 2.08, O 2.12, O 2.31", "next_site_eV": 1.23, "neighbours_there_Å": "O 1.97, O 2.07, O 2.14, O 2.26, O 2.30, O 2.33", "guest_moves_Å": 5.8, "film's_largest_move_Å": 2.1, "lesser_sites_passed": 4}, {"top_eV": 3.59, "top_is": "the highest point of a pull or a band, as no saddle converged", "neighbours_at_the_top_Å": "O 2.01, O 2.05, O 2.08, O 2.38, O 2.61, O 2.63", "next_site_eV": 0.63, "neighbours_there_Å": "O 1.98, O 2.10, O 2.12, O 2.12, O 2.19", "guest_moves_Å": 1.0, "film's_largest_move_Å": 1.6}, {"top_eV": 3.62, "top_is": "the highest point of a pull or a band, as no saddle converged", "neighbours_at_the_top_Å": "O 1.92, O 1.96, O 2.10, O 2.77", "next_site_eV": 0.63, "neighbours_there_Å": "O 2.06, O 2.09, O 2.09, O 2.16, O 2.18", "guest_moves_Å": 5.9, "film's_largest_move_Å": 4.7, "lesser_sites_passed": 5}, {"top_eV": 2.37, "neighbours_at_the_top_Å": "O 1.96, O 1.97, O 2.12, O 2.17, O 2.49", "next_site_eV": 2.1, "neighbours_there_Å": "O 1.95, O 2.00, O 2.04, O 2.17, Zn 2.82", "guest_moves_Å": 2.2, "film's_largest_move_Å": 1.2, "lesser_sites_passed": 2}], "film's_bonds_changed_at_the_end": {"broken": {"Zn–O": 12}, "made": {"Zn–O": 12}}, "lasting_change_in_the_film_eV": -0.58}}}, "run_times": ["further relaxations at one charge, in r²SCAN at the searches' cutoff, in our DFT code, 2 runs (113 atoms): 2,177 to 3,082 s each on 16 vCPUs (AMD EPYC, Intel Xeon).", "a stretch of the search for hops, in r²SCAN at the searches' cutoff, in our DFT code, 5 runs (113 atoms): 2,178 to 9,278 s each on 16 vCPUs (AMD EPYC, Intel Xeon, Intel Xeon 6975P-C).", "searches for saddles and their ends with a learned potential, and not DFT, 6 runs (113 atoms): 459 to 985 s each on one shared H100.", "saddles from proposed paths, in r²SCAN at the searches' cutoff, in our DFT code, 2 runs (113 atoms): 6,015 to 11,648 s each on 16 vCPUs (Intel Xeon).", "a stretch of the search for hops, in r²SCAN at the searches' cutoff, in our DFT code, 6 runs (113 atoms): 601 to 3,423 s each on one H100.", "single points in r²SCAN, with the search for lower states, in our DFT code, 9 runs (112 to 113 atoms): 114 to 1,232 s each on 8 vCPUs (AMD EPYC 9755, Intel Xeon).", "single points in r²SCAN, then r²SCAN+rVV10, then PBEsol, with the search for lower states, in our DFT code, 6 runs (113 atoms): 235 to 739 s each on 8 vCPUs (AMD EPYC 9755, Intel Xeon).", "single points in HSE06, then DD-PBE0, with the search for lower states, in our DFT code, 6 runs (113 atoms): 29 to 54 s each on one H100.", "relaxations of the film with the guest taken out, in r²SCAN at the searches' cutoff, in our DFT code, 3 runs (112 atoms): 328 to 567 s each on 4 vCPUs (AMD EPYC, AMD EPYC 9755).", "bands that could complete a lower chain, in r²SCAN at the searches' cutoff, in our DFT code (113 atoms): 82 s on one H100.", "saddles from proposed paths, in r²SCAN at the searches' cutoff, in our DFT code (113 atoms): 415 s on one H100."]}